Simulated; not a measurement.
{"formula": "Au2InSb", "space_group": "P-6m2", "property": "band gap", "method": {"name": "HSE06, without phonons or spin–orbit coupling, but for the values that name the coupling", "program": "dft", "known_error": "In our tests HSE06 closed several narrow gaps, of up to 0.3 eV, and an optical one of 0.75 eV. A zero can also be false where the real crystal has a lower symmetry."}, "caution": "The crystal's structure or ground state is in some doubt; see the notes after the results.", "structure": {"cell": {"a": 4.352, "c": 5.586}, "sites": [["Au", "2g", 0, 0, 0.2479], ["In", "1c", "1/3", "2/3", 0], ["Sb", "1f", "2/3", "1/3", 0.5]], "relaxed_in": "r²SCAN", "starting_structure": "a guess, made by putting other elements into another crystal's structure, and relaxing or resizing it with learned potentials"}, "values": {"band_gap_eV": 0.0, "band_gap_with_spin_orbit_eV": 0.0}, "ground_state": {"method": "r²SCAN", "program": "dft", "energy_above_hull_meV_per_atom": 0, "band_gap_eV": 0.0, "band_gap_with_spin_orbit_eV": 0.0, "magnetic_order": "none"}, "notes_on_the_results": {"notes": ["When HSE06 is made self-consistent with spin–orbit coupling, there is still no gap.", "The remaining notes are on the crystal's structure and ground state.", "Learned potentials relaxed some other structures of this formula and put them higher, and DFT didn't calculate them, so one may still be lower."]}, "run_times": {"this_property": ["HSE06 single point with band energies (4 atoms, 180 k-points, bands at 4 k-points): 35 s on 16 vCPUs (AMD EPYC).", "r²SCAN+SOC single point with band energies (4 atoms, 384 k-points, with a search for the band edges over many further k-points): 9 s on 16 vCPUs (AMD EPYC).", "HSE06+SOC single point with band energies (4 atoms, 180 k-points, bands at 3 k-points): 2.7 min on 16 vCPUs (AMD EPYC).", "Together these used 54 vCPU-minutes."]}}